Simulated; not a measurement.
{"formula": "Cs3HfF8", "space_group": "I-42m", "property": "band gap", "method": {"name": "HSE06, without phonons or spin–orbit coupling", "program": "The DFT code, with its own PAW data", "known_error": "We have no test on such magnets, and in our tests on 44 magnetic insulators of 3d metals HSE06 missed the measured gap by 0.7 eV on average."}, "notes": ["The remaining notes are on the crystal's structure and ground state.", "r²SCAN can give a metal moments that are too large, or that the real one lacks, and can choose the wrong order."], "caution": "The crystal's structure or ground state is in some doubt; see the notes after the results.", "structure": {"cell": {"a": 7.15, "c": 9.41}, "sites": [["Cs", "2a", 0, 0, 0], ["Cs", "4d", 0, 0.5, 0.25], ["Hf", "2b", 0, 0, 0.5], ["F", "8i", 0.1132, 0.1132, 0.3084], ["F", "8i", 0.1988, 0.1988, 0.551]], "relaxed_in": "r²SCAN", "starting_structure": "a calculated one from the Alexandria database"}, "values": {"band_gap_eV": 0.25, "gap_type": null, "least_direct_gap_eV": null, "sizes_of_the_largest_moments_within_atomic_spheres_μB": {"F": 0.23}}, "ground_state": {"method": "r²SCAN", "program": "dft", "energy_above_hull_meV_per_atom": 56, "band_gap_eV": 0.0, "band_gap_with_spin_orbit_eV": 0.0, "magnetic_order": "ferromagnetic", "kind_of_order_is_decided_in_this_method": false}, "notes_on_the_results": {"notes": ["By itself the majority spin has a gap of 8.63 eV, and the minority spin one of 0.25.", "The band edges were sought over the whole zone, but the least direct gap wasn't.", "HSE06's state is the lowest that the DFT code found in a search among other orbitals, spin states and valences, in the ground state's cell and magnetic order.", "It lies 4.6 meV per atom below the state that HSE06 reaches without a search, which has no gap.", "Its electrons have less symmetry than the structure, which wasn't relaxed in that state.", "A distortion would probably widen the gap.", "The search can miss a lower state, and doesn't try orders of the charges or orbitals that need a larger cell.", "The gap is from a k-mesh of 75 points, and changes by under 1% on one of 196.", "The remaining notes are on the crystal's structure and ground state.", "The magnetic order is undecided, since the lowest states are too close to rank with confidence.", "The ground state's Fermi level lies about 0.1 eV above a gap of about 0.6 eV, with 1 electron between them for every 12 atoms, and less than 0.1 eV below a gap of about 6.6 eV, with 1 hole between them for every 12 atoms. The crystal's carriers and moments are those of holes in its anions' p bands. A functional without exact exchange spreads such holes too far, and so can a hybrid on the same symmetric structure. A real crystal would probably trap them, on single anions or in bonds between two, and not be a magnetic metal."]}, "run_times": {"this_property": ["HSE06 single point (12 atoms, 75 k-points, spin-polarised): 74 s on 16 vCPUs (Intel Xeon).", "HSE06 search for a lower state of the electrons (12 atoms, 75 k-points, spin-polarised): 11 min on 16 vCPUs (Intel Xeon).", "HSE06 single point with a search for the band edges (12 atoms, 75 k-points, spin-polarised): 61 s on 16 vCPUs (Intel Xeon).", "HSE06 single point with a search for the band edges, on a denser k-mesh (12 atoms, 196 k-points, spin-polarised): 3.0 min on 16 vCPUs (Intel Xeon).", "Together these used 4.3 vCPU-hours."]}}